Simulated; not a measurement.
{"formula": "Fe2Ir", "space_group": "Cmcm", "property": "magnetic ground state among collinear orders", "method": {"name": "r²SCAN", "program": "dft", "known_error": "On metals of V to Ni other than oxides and halides in our tests, it told rightly whether a magnet has a net moment or is an antiferromagnet in 82 of 96, made strong magnets' net moments 14% too large on average, and gave moments to 13 of 22 that have no magnetic order. Its competing phases and elements may have used one too. Put on one zero, their energies agreed within 0.13 meV per atom in nine of ten, but about one magnetic run in fifty ended in another state."}, "notes": ["The moments are spins alone, and a site's is that within a sphere whose radius is about 0.4 of its atom's shortest bond.", "A label such as Fe1 counts that element's sites, in the structure's order.", "The values with spin–orbit coupling rest on a further run, with no atom moved and the spins started along c. All the others leave it out.", "Moments that are too large can reverse the polarisation's sign, as they do in iron.", "r²SCAN puts the magnetic metals Cr, Fe and Co too low in energy beside many of their compounds, so one that has been made can seem unstable, most of all where that element is among its competing phases.", "In our tests r²SCAN made most magnetic metals' net moments too large, a few by over half. A weak moment can be several times too large, and even a large one may not be real.", "The magnetic orders were compared without spin–orbit coupling, which is strong on Ir, and can change which is lowest."], "caution": "Some of these results are doubtful; see the notes after them.", "values": {"magnetic_order": "ferromagnetic", "kind_of_order_is_decided_in_this_method": true, "net_moment_μB_per_formula_unit": 7.02, "magnetisation_T": 2.09, "site_moments_μB": {"Fe1": 3.21, "Fe2": 3.06, "Ir": 0.94}, "spin_polarisation_at_fermi_level_percent": -31, "with_spin_orbit": {"sizes_of_spin_moments_μB": {"Fe": {"from": 3.06, "to": 3.2}, "Ir": 0.92}, "net_spin_moment_μB_per_formula_unit": 6.99}, "without_it_on_the_same_k_points": {"sizes_of_spin_moments_μB": {"Fe": {"from": 3.07, "to": 3.23}, "Ir": 0.95}, "net_spin_moment_μB_per_formula_unit": 7.06}, "list_of_orders": [{"order": "parallel spins", "energy_meV_per_magnetic_atom": 0}, {"order": "spins opposed in none of the Fe1–Fe2 pairs at 2.51 Å, none of the Fe2–Fe2 pairs at 2.57 Å, all of the Fe1–Fe1 pairs at 3.05 Å and all of the Fe1–Fe2 pairs at 4.28 Å", "energy_meV_per_magnetic_atom": 80}, {"order": "spins opposed in none of the Fe1–Fe2 pairs at 2.51 Å, half of the Fe2–Fe2 pairs at 2.57 Å, half of the Fe1–Fe1 pairs at 3.05 Å and all of the Fe1–Fe2 pairs at 4.28 Å", "energy_meV_per_magnetic_atom": 146}, {"order": "spins opposed in all of the Fe1–Fe2 pairs at 2.51 Å, half of the Fe2–Fe2 pairs at 2.57 Å, half of the Fe1–Fe1 pairs at 3.05 Å and all of the Fe1–Fe2 pairs at 4.28 Å", "energy_meV_per_magnetic_atom": 251}]}, "structure": {"cell": {"a": 2.935, "b": 12.647, "c": 4.215}, "sites": [["Fe", "4c", 0, 0.0874, 0.25], ["Fe", "4c", 0, 0.7486, 0.25], ["Ir", "4c", 0, 0.4161, 0.25]], "relaxed_in": "r²SCAN", "starting_structure": "a calculated one from the Alexandria database"}, "ground_state": {"method": "r²SCAN", "program": "dft", "energy_above_hull_meV_per_atom": 20}, "notes_on_the_results": {"notes": ["By their coarse meshes of k-points, the list's energies can be several meV off.", "The polarisation is averaged over about 0.1 eV, and is negative since it favours the minority spin.", "The crystal's relaxation moved far from the starting structure.", "This is the lowest state found from 25 collinear starts. The list's distances and energies, per Fe, are from rougher runs with fewer k-points, on the structure relaxed from parallel spins. With the two compared states relaxed and with the full k-points, the best other state lies 76 meV per Fe higher. The list leaves out further states, from +160 up."]}}